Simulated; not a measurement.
{"formula": "Ba7TiN6", "space_group": "Pbcn", "property": "spin–orbit splittings at the band edges", "method": {"name": "r²SCAN with spin–orbit coupling", "program": "dft", "known_error": "In our tests on 11 semiconductors with no atom heavier than tellurium, r²SCAN's split-off energies were typically 5% under the measured ones (in Carrier and Wei, arXiv:cond-mat/0403409), while its gaps are usually too narrow, and its spin splittings have had only one test against measurement (Sakano et al., arXiv:1205.3005)."}, "notes": ["The bands, and so the gap, were made self-consistent with spin–orbit coupling, with no atom moved.", "The crystal has an inversion, which with time reversal keeps every level twofold, so no band's spins are split.", "The remaining notes are on the crystal's structure and ground state.", "The gap in r²SCAN is typically 20 to 30% too narrow, by our tests."], "values": {"r²SCAN_gap_without_the_coupling_eV": 1.6, "r²SCAN_gap_with_the_coupling_eV": 1.6, "valence_top_at": "Γ", "conduction_bottom_at": "Γ", "valence_spin_splitting_meV": 0, "valence_spin_splitting_coefficient_α_eV_Å": 0, "conduction_spin_splitting_meV": 0, "conduction_spin_splitting_coefficient_α_eV_Å": 0}, "structure": {"cell": {"a": 12.416, "b": 6.988, "c": 14.448}, "sites": [["Ba", "4c", 0, 0.0716, 0.25], ["Ba", "8d", 0.0338, 0.2424, 0.5201], ["Ba", "8d", 0.212, 0.4018, 0.1251], ["Ba", "8d", 0.2312, 0.3309, 0.8722], ["Ti", "4c", 0, 0.5788, 0.25], ["N", "8d", 0.0522, 0.419, 0.3507], ["N", "8d", 0.1177, 0.253, 0.7102], ["N", "8d", 0.1637, 0.1036, 0.0008]], "relaxed_in": "r²SCAN", "starting_structure": "a calculated one from the Materials Project"}, "ground_state": {"method": "r²SCAN", "program": "dft", "energy_above_hull_meV_per_atom": 35, "magnetic_order": "none"}, "notes_on_the_results": {"notes": ["Without the coupling, neither edge is a threefold level that lies clear of the other bands, so no split-off energy is given."]}, "run_times": {"this_property": ["r²SCAN+SOC single point with band energies (56 atoms, 8 k-points, with a search for the band edges over many further k-points): 2.6 min on 16 vCPUs (Intel Xeon)."]}}